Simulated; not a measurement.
{"material": "LaAlO₃/Ba₀.₅Sr₀.₅GeO₃ on LaAlO₃(001)", "family": "junctions of perovskite oxides", "design": {"substrate": "LaAlO3", "face": "001", "first": "LaAlO3", "second": "Ba0.5Sr0.5GeO3"}, "junction": "LaAlO₃/Ba₀.₅Sr₀.₅GeO₃ on LaAlO₃(001)", "structure": "perovskite", "substrate": "LaAlO₃", "face": "(001)", "method": {"program": "dft", "version": "0.2.0 for most permittivities and relaxations of superlattices", "settings": "PAW at 520 eV. Each layer is relaxed in r²SCAN as a strained bulk crystal. Its band edges are those of a dielectric-dependent hybrid, which is PBE0 with its share of exact exchange set once to the inverse of the layer's electronic permittivity in r²SCAN. r²SCAN adds the shifts from a finer k-mesh and from spin–orbit coupling. The potentials at the atoms of an r²SCAN superlattice line up the two layers, whose middles are held while the interfaces relax, and the barriers are the mean of its two interfaces'."}, "check_against_measurements": {"summary": "The barrier for holes was compared with five measured junctions (Schafranek et al., 2011; Treske et al., 2015; Baniecki et al., 2017; Kim et al., 2019; Hoffmann et al., 2026), which are too few for a verdict. Two of the five are photoemission values that their authors think 0.3 and 0.4 eV too small, and two more junctions were left out since laboratories disagree. Its mean error was 0.58 eV in a value, more than the measured values' mean size of 0.34 eV, and 0.43 eV in a change between two junctions, which beats predicting no change (0.73 eV) only through one of the five. Two barriers calculated as 1.1 eV were measured as 0.16 and 0.30 eV, and one calculated as −0.54 eV as 0.15 eV. HSE06, which hadn't been chosen beforehand, did better on the same five, with 0.37 eV in a value and 0.16 eV in a change. The barrier for electrons did worse than predicting no change, with a mean error of 1.2 eV on six junctions, whose values were derived from valence offsets and gaps, or from tunnelling fits that their authors call underestimates (Kim et al., 2017 and 2019; Cho et al., 2021). Alloys and the gaps are unchecked.", "properties": {"barrier for holes": {"bar": "missed, with too few cases, an error in a change of 0.43 eV, against a bar of 0.35 and 0.73 for predicting no change, and an error in a value of 0.58 eV, against a bar of 0.17", "least_change_taken_as_resolved": "0.75 eV"}}, "failed": {"barrier for electrons": "an error in a change of 0.83 eV, against a bar of 0.13 and 0.27 for predicting no change"}}, "warnings": "An alloy is one small ordered cell, the interfaces are undoped, and the atoms don't vibrate. Whether a layer could be grown, or would relax its strain, separate or take another structure, is untested. Each bulk layer keeps a centre of inversion, so a ferroelectric is calculated unpolarised. The superlattice's free planes can polarise. In five junctions with a titanate, barring their moves in the plane changed the r²SCAN line-up by up to 0.05 eV. Relaxed in the DFT code's r²SCAN, eleven alloys' lattice constants lay from 0.1% below to 0.8% above the interpolated ones, so an alloy's strains can be out by that much. Two B cations in equal amounts are in rock-salt order, whose gap may be far from a random alloy's. The layers share an AO plane at one interface and a BO₂ plane at the other, and the barriers are the mean of the two. Those planes leave no charge even where the cations' valences differ, so any electron gas is left out.", "definitions": "The barrier for electrons is the second layer's conduction edge less the first's, and that for holes is the first's valence edge less the second's. Of the four methods, the last is the result, and the only one that the check against measurements speaks of. The substrate only sets the lattice in the plane. Strain is positive under tension, against a lattice that in an alloy is interpolated linearly between calculated ones.", "barriers_from_the_first_layer_into_the_second_eV": {"r²SCAN": {"electrons": -3.64, "holes": 0.048}, "HSE06": {"electrons": -3.571, "holes": 0.139}, "dielectric-dependent hybrid": {"electrons": -3.678, "holes": 0.036}, "that hybrid with spin–orbit coupling": {"electrons": -3.679, "holes": 0.037}}, "calculated_alignment": "between straddling and staggered, as one barrier is under 0.1 eV", "layers": [{"material": "LaAlO₃", "is_an_ordered_model_of_an_alloy": false, "strains_along_the_cell_vectors_in_the_plane_percent": [0.0, 0.0], "principal_strains_in_the_plane_percent": [-0.0, -0.0], "strain_along_the_growth_percent": -0.12, "mean_bonds_A": {"Al–O": 1.902}, "mean_B_O_B_angles_degrees": {"in the plane": 171.7, "across the plane": 168.6}, "electronic_permittivity_r2scan": 4.4, "share_of_exact_exchange": 0.227, "orbitals_of_the_edges_r2scan": {"valence": {"O 2p": 0.941, "La 5d": 0.051}, "conduction": {"O 2s": 0.064, "O 2p": 0.017, "La 5d": 0.891, "La 4f": 0.027}}, "gap_eV": {"r²SCAN": 4.238, "HSE06": 5.136, "dielectric-dependent hybrid": 5.679, "that hybrid with spin–orbit coupling": 5.68}, "structure_before_relaxing_A": {"symbols": ["O", "O", "O", "O", "O", "O", "O", "O", "O", "O", "O", "O", "Al", "Al", "Al", "Al", "La", "La", "La", "La"], "cell": [[5.363, 0.0, 0.0], [0.0, 5.363, 0.0], [0.0, 0.0, 7.584]], "positions": [[1.206675, 1.474825, -0.189611], [3.888175, 1.206675, 0.189611], [1.474825, 4.156325, -0.189611], [4.156325, 3.888175, 0.189611], [0.268135, 0.0, 1.896], [2.413365, 2.6815, 1.896], [1.206675, 1.474825, 3.981611], [3.888175, 1.206675, 3.602389], [1.474825, 4.156325, 3.981611], [4.156325, 3.888175, 3.602389], [-0.268135, 0.0, 5.688], [2.949635, 2.6815, 5.688], [0.0, 0.0, 0.0], [2.6815, 2.6815, 0.0], [0.0, 0.0, 3.792], [2.6815, 2.6815, 3.792], [2.6815, 0.0, 1.896], [0.0, 2.6815, 1.896], [2.6815, 0.0, 5.688], [0.0, 2.6815, 5.688]]}, "structure_after_relaxing_A": {"symbols": ["O", "O", "O", "O", "O", "O", "O", "O", "O", "O", "O", "O", "Al", "Al", "Al", "Al", "La", "La", "La", "La"], "cell": [[5.363, 0.0, 0.0], [0.0, 5.363, 0.0], [0.0, 0.0, 7.57505]], "positions": [[1.338779, 1.342792, 7.438268], [4.020279, 1.338708, 0.136782], [1.342721, 4.024292, 7.438268], [4.024221, 4.020208, 0.136782], [0.189403, 0.000193, 1.893763], [2.492097, 2.681693, 1.893763], [1.338779, 1.342792, 3.924307], [4.020279, 1.338708, 3.650743], [1.342721, 4.024292, 3.924307], [4.024221, 4.020208, 3.650743], [5.173597, -0.000193, 5.681288], [2.870903, 2.681307, 5.681288], [0.0, -0.0, 0.0], [2.6815, 2.6815, 0.0], [0.0, -0.0, 3.787525], [2.6815, 2.6815, 3.787525], [2.685952, -0.001027, 1.893763], [-0.004452, 2.680473, 1.893763], [2.677048, 0.001027, 5.681288], [0.004452, 2.682527, 5.681288]]}}, {"material": "Ba₀.₅Sr₀.₅GeO₃", "is_an_ordered_model_of_an_alloy": true, "strains_along_the_cell_vectors_in_the_plane_percent": [-1.78, -1.78], "principal_strains_in_the_plane_percent": [-1.78, -1.78], "strain_along_the_growth_percent": 1.3, "mean_bonds_A": {"Ge–O": 1.916}, "mean_B_O_B_angles_degrees": {"in the plane": 177.3, "across the plane": 180.0}, "electronic_permittivity_r2scan": 4.7, "share_of_exact_exchange": 0.213, "orbitals_of_the_edges_r2scan": {"valence": {"O 2p": 1.0}, "conduction": {"O 2s": 0.242, "Ge 4s": 0.751}}, "gap_eV": {"r²SCAN": 0.646, "HSE06": 1.704, "dielectric-dependent hybrid": 2.037, "that hybrid with spin–orbit coupling": 2.038}, "structure_before_relaxing_A": {"symbols": ["O", "O", "O", "O", "O", "O", "O", "O", "O", "O", "O", "O", "Ge", "Ge", "Ge", "Ge", "Ba", "Sr", "Ba", "Sr"], "cell": [[5.363, 0.0, 0.0], [0.0, 5.363, 0.0], [0.0, 0.0, 7.804489]], "positions": [[1.206675, 1.474825, -0.195128], [3.888175, 1.206675, 0.195128], [1.474825, 4.156325, -0.195128], [4.156325, 3.888175, 0.195128], [0.268129, 0.0, 1.951122], [2.413371, 2.6815, 1.951122], [1.206675, 1.474825, 4.097372], [3.888175, 1.206675, 3.707117], [1.474825, 4.156325, 4.097372], [4.156325, 3.888175, 3.707117], [-0.268129, 0.0, 5.853367], [2.949629, 2.6815, 5.853367], [0.0, 0.0, 0.0], [2.6815, 2.6815, 0.0], [0.0, 0.0, 3.902244], [2.6815, 2.6815, 3.902244], [2.6815, 0.0, 1.951122], [0.0, 2.6815, 1.951122], [2.6815, 0.0, 5.853367], [0.0, 2.6815, 5.853367]]}, "structure_after_relaxing_A": {"symbols": ["O", "O", "O", "O", "O", "O", "O", "O", "O", "O", "O", "O", "Ge", "Ge", "Ge", "Ge", "Ba", "Sr", "Ba", "Sr"], "cell": [[5.363, 0.0, 0.0], [0.0, 5.363, 0.0], [0.0, 0.0, 7.821428]], "positions": [[1.30962, 1.371924, 7.82148], [4.053382, 1.371837, 7.1e-05], [1.309618, 3.991163, 7.821357], [4.05338, 3.991076, -5.2e-05], [8e-06, -0.000104, 1.955357], [2.681439, 2.68157, 1.955357], [1.30962, 1.371924, 3.910662], [4.053382, 1.371837, 3.910643], [1.309618, 3.991163, 3.910785], [4.05338, 3.991076, 3.910766], [5.362992, 0.000104, 5.866071], [2.681561, 2.68143, 5.866071], [-0.0, 0.0, 0.0], [2.6815, 2.6815, 0.0], [-0.0, 0.0, 3.910714], [2.6815, 2.6815, 3.910714], [2.681493, 1.7e-05, 1.955357], [1.1e-05, 2.681497, 1.955357], [2.681507, -1.7e-05, 5.866071], [-1.1e-05, 2.681503, 5.866071]]}}], "superlattice": {"thicknesses_A": {"Ba₀.₅Sr₀.₅GeO₃": 21.5, "LaAlO₃": 24.6}, "atoms_held": [1, 3, 6, 8, 11, 14, 17, 20, 23, 26, 29, 31, 34, 36, 39, 42, 45, 48, 51, 53, 56, 59, 63, 66, 70, 73, 76, 79, 82, 85, 89, 92, 95, 98, 102, 105, 108, 111, 115, 118], "structure_before_relaxing_A": {"symbols": ["O", "O", "O", "O", "O", "O", "O", "O", "O", "O", "O", "O", "O", "O", "O", "O", "O", "O", "O", "O", "O", "O", "O", "O", "O", "O", "O", "O", "O", "O", "O", "O", "O", "Ge", "Ge", "Ge", "Ge", "Ge", "Ge", "Ge", "Ge", "Ge", "Ge", "Ge", "Ba", "Ba", "Ba", "Sr", "Sr", "Sr", "Ba", "Ba", "Sr", "Sr", "Sr", "O", "O", "O", "O", "O", "O", "O", "O", "O", "O", "O", "O", "O", "O", "O", "O", "O", "O", "O", "O", "O", "O", "O", "O", "O", "O", "O", "O", "O", "O", "O", "O", "O", "O", "O", "O", "O", "O", "O", "Al", "Al", "Al", "Al", "Al", "Al", "Al", "Al", "Al", "Al", "Al", "Al", "Al", "La", "La", "La", "La", "La", "La", "La", "La", "La", "La", "La", "La", "La"], "cell": [[5.363, 0.0, 0.0], [0.0, 5.363, 0.0], [0.0, 0.0, 46.12784]], "positions": [[1.30962, 1.371924, 5.2e-05], [1.30962, 1.371924, 7.82148], [1.30962, 1.371924, 15.642908], [4.053382, 1.371837, 7.821499], [4.053382, 1.371837, 15.642927], [1.309618, 3.991163, 46.127768], [1.309618, 3.991163, 7.821357], [1.309618, 3.991163, 15.642785], [4.05338, 3.991076, 7.821376], [4.05338, 3.991076, 15.642804], [8e-06, 5.362896, 1.955357], [8e-06, 5.362896, 9.776785], [8e-06, 5.362896, 17.598213], [2.681439, 2.68157, 1.955357], [2.681439, 2.68157, 9.776785], [2.681439, 2.68157, 17.598213], [1.30962, 1.371924, 3.910662], [1.30962, 1.371924, 11.73209], [1.30962, 1.371924, 19.553518], [4.053382, 1.371837, 3.910643], [4.053382, 1.371837, 11.732071], [4.053382, 1.371837, 19.553499], [1.309618, 3.991163, 3.910785], [1.309618, 3.991163, 11.732213], [1.309618, 3.991163, 19.553641], [4.05338, 3.991076, 3.910766], [4.05338, 3.991076, 11.732194], [4.05338, 3.991076, 19.553622], [5.362992, 0.000104, 5.866071], [5.362992, 0.000104, 13.687499], [2.681561, 2.68143, 5.866071], [2.681561, 2.68143, 13.687499], [2.681561, 2.68143, 21.508927], [0.0, 0.0, -0.0], [0.0, 0.0, 7.821428], [0.0, 0.0, 15.642856], [2.6815, 2.6815, 7.821428], [2.6815, 2.6815, 15.642856], [0.0, 0.0, 3.910714], [0.0, 0.0, 11.732142], [0.0, 0.0, 19.55357], [2.6815, 2.6815, 3.910714], [2.6815, 2.6815, 11.732142], [2.6815, 2.6815, 19.55357], [2.681493, 1.7e-05, 1.955357], [2.681493, 1.7e-05, 9.776785], [2.681493, 1.7e-05, 17.598213], [1.1e-05, 2.681497, 1.955357], [1.1e-05, 2.681497, 9.776785], [1.1e-05, 2.681497, 17.598213], [2.681507, 5.362983, 5.866071], [2.681507, 5.362983, 13.687499], [5.362989, 2.681503, 5.866071], [5.362989, 2.681503, 13.687499], [5.362989, 2.681503, 21.508927], [1.338779, 1.342792, 23.265907], [1.338779, 1.342792, 30.840957], [1.338779, 1.342792, 38.416007], [4.020279, 1.338708, 23.539471], [4.020279, 1.338708, 31.114521], [4.020279, 1.338708, 38.689571], [4.020279, 1.338708, 0.136782], [1.342721, 4.024292, 23.265907], [1.342721, 4.024292, 30.840957], [1.342721, 4.024292, 38.416007], [4.024221, 4.020208, 23.539471], [4.024221, 4.020208, 31.114521], [4.024221, 4.020208, 38.689571], [4.024221, 4.020208, 0.136782], [0.189403, 0.000193, 25.296452], [0.189403, 0.000193, 32.871502], [0.189403, 0.000193, 40.446552], [2.492097, 2.681693, 25.296452], [2.492097, 2.681693, 32.871502], [2.492097, 2.681693, 40.446552], [1.338779, 1.342792, 27.326996], [1.338779, 1.342792, 34.902046], [1.338779, 1.342792, 42.477096], [4.020279, 1.338708, 27.053432], [4.020279, 1.338708, 34.628482], [4.020279, 1.338708, 42.203532], [1.342721, 4.024292, 27.326996], [1.342721, 4.024292, 34.902046], [1.342721, 4.024292, 42.477096], [4.024221, 4.020208, 27.053432], [4.024221, 4.020208, 34.628482], [4.024221, 4.020208, 42.203532], [5.173597, 5.362807, 21.508927], [5.173597, 5.362807, 29.083977], [5.173597, 5.362807, 36.659027], [5.173597, 5.362807, 44.234077], [2.870903, 2.681307, 29.083977], [2.870903, 2.681307, 36.659027], [2.870903, 2.681307, 44.234077], [0.0, 0.0, 23.402689], [0.0, 0.0, 30.977739], [0.0, 0.0, 38.552789], [2.6815, 2.6815, 23.402689], [2.6815, 2.6815, 30.977739], [2.6815, 2.6815, 38.552789], [2.6815, 2.6815, -0.0], [0.0, 0.0, 27.190214], [0.0, 0.0, 34.765264], [0.0, 0.0, 42.340314], [2.6815, 2.6815, 27.190214], [2.6815, 2.6815, 34.765264], [2.6815, 2.6815, 42.340314], [2.685952, 5.361973, 25.296452], [2.685952, 5.361973, 32.871502], [2.685952, 5.361973, 40.446552], [5.358548, 2.680473, 25.296452], [5.358548, 2.680473, 32.871502], [5.358548, 2.680473, 40.446552], [2.677048, 0.001027, 21.508927], [2.677048, 0.001027, 29.083977], [2.677048, 0.001027, 36.659027], [2.677048, 0.001027, 44.234077], [0.004452, 2.682527, 29.083977], [0.004452, 2.682527, 36.659027], [0.004452, 2.682527, 44.234077]]}, "structure_after_relaxing_A": {"symbols": ["O", "O", "O", "O", "O", "O", "O", "O", "O", "O", "O", "O", "O", "O", "O", "O", "O", "O", "O", "O", "O", "O", "O", "O", "O", "O", "O", "O", "O", "O", "O", "O", "O", "Ge", "Ge", "Ge", "Ge", "Ge", "Ge", "Ge", "Ge", "Ge", "Ge", "Ge", "Ba", "Ba", "Ba", "Sr", "Sr", "Sr", "Ba", "Ba", "Sr", "Sr", "Sr", "O", "O", "O", "O", "O", "O", "O", "O", "O", "O", "O", "O", "O", "O", "O", "O", "O", "O", "O", "O", "O", "O", "O", "O", "O", "O", "O", "O", "O", "O", "O", "O", "O", "O", "O", "O", "O", "O", "O", "Al", "Al", "Al", "Al", "Al", "Al", "Al", "Al", "Al", "Al", "Al", "Al", "Al", "La", "La", "La", "La", "La", "La", "La", "La", "La", "La", "La", "La", "La"], "cell": [[5.363, 0.0, 0.0], [0.0, 5.363, 0.0], [0.0, 0.0, 46.12784]], "positions": [[1.314229, 1.346567, -0.095588], [1.30962, 1.371924, 7.82148], [1.306642, 1.373187, 15.643731], [4.053382, 1.371837, 7.821499], [4.052928, 1.373554, 15.656903], [1.336437, 4.030152, 46.029796], [1.309618, 3.991163, 7.821357], [1.306899, 3.990197, 15.643811], [4.05338, 3.991076, 7.821376], [4.053188, 3.989308, 15.657014], [0.019023, 5.361275, 1.965451], [8e-06, 5.362896, 9.776785], [0.014759, 5.363302, 17.605373], [2.657058, 2.67801, 1.98596], [2.681439, 2.68157, 9.776785], [2.653559, 2.681663, 17.606565], [1.304751, 1.364221, 3.921953], [1.30962, 1.371924, 11.73209], [1.346868, 1.336005, 19.629757], [4.057966, 1.366827, 3.905946], [4.053382, 1.371837, 11.732071], [4.03103, 1.348, 19.558823], [1.302083, 3.991946, 3.921691], [1.309618, 3.991163, 11.732213], [1.344032, 4.024758, 19.628519], [4.055722, 3.994253, 3.905496], [4.05338, 3.991076, 11.732194], [4.028466, 4.018022, 19.559448], [5.359578, -0.001081, 5.877861], [5.362992, 0.000104, 13.687499], [2.685477, 2.68046, 5.866389], [2.681561, 2.68143, 13.687499], [2.740269, 2.682333, 21.431212], [-0.007591, -0.004457, 0.041394], [0.0, 0.0, 7.821428], [0.00098, 1.5e-05, 15.642725], [2.6815, 2.6815, 7.821428], [2.677554, 2.681495, 15.642404], [0.001497, -0.002067, 3.930314], [0.0, 0.0, 11.732142], [-0.006517, 0.000197, 19.565881], [2.676911, 2.679134, 3.890065], [2.6815, 2.6815, 11.732142], [2.69047, 2.681756, 19.565665], [2.683235, -0.003407, 1.961279], [2.681493, 1.7e-05, 9.776785], [2.680934, 0.000261, 17.603183], [-0.003644, 2.678446, 1.987714], [1.1e-05, 2.681497, 9.776785], [-0.00327, 2.681908, 17.599628], [2.681514, 5.361889, 5.86624], [2.681507, 5.362983, 13.687499], [5.361888, 2.680432, 5.868889], [5.362989, 2.681503, 13.687499], [5.367818, 2.682145, 21.523384], [1.360848, 1.324008, 23.32286], [1.338779, 1.342792, 30.840957], [1.306137, 1.374748, 38.43491], [4.009486, 1.326215, 23.456926], [4.020279, 1.338708, 31.114521], [3.986602, 1.303295, 38.67654], [4.036624, 1.329729, -0.025266], [1.365423, 4.044856, 23.322589], [1.342721, 4.024292, 30.840957], [1.376566, 4.056016, 38.435908], [4.013796, 4.034126, 23.457312], [4.024221, 4.020208, 31.114521], [4.059048, 3.984515, 38.677351], [4.061995, 4.000096, -0.018044], [0.128894, 0.000355, 25.287118], [0.189403, 0.000193, 32.871502], [0.148331, -0.000984, 40.441309], [2.548589, 2.682088, 25.286991], [2.492097, 2.681693, 32.871502], [2.535326, 2.67821, 40.448312], [1.346231, 1.336336, 27.295582], [1.338779, 1.342792, 34.902046], [1.393618, 1.282028, 42.424492], [4.030262, 1.348655, 27.069925], [4.020279, 1.338708, 34.628482], [4.074499, 1.383897, 42.258981], [1.336488, 4.018062, 27.295484], [1.342721, 4.024292, 34.902046], [1.289897, 3.970834, 42.422424], [4.020111, 4.025271, 27.070345], [4.024221, 4.020208, 34.628482], [3.97537, 4.071114, 42.257414], [5.290378, 5.363457, 21.431962], [5.18631, 5.363406, 29.082019], [5.173597, 5.362807, 36.659027], [5.278207, 5.358655, 44.239638], [2.857929, 2.681725, 29.081937], [2.870903, 2.681307, 36.659027], [2.765354, 2.680951, 44.246315], [0.014272, 0.000889, 23.395647], [0.0, 0.0, 30.977739], [-0.006383, -0.001213, 38.549735], [2.67032, 2.682443, 23.395308], [2.6815, 2.6815, 30.977739], [2.688947, 2.679976, 38.552601], [2.694897, 2.677654, 0.040033], [-0.007961, 0.000513, 27.18146], [0.0, 0.0, 34.765264], [0.012834, -0.004174, 42.321323], [2.689932, 2.682052, 27.181499], [2.6815, 2.6815, 34.765264], [2.672318, 2.67773, 42.346055], [2.680969, 5.364113, 25.283952], [2.685952, 5.361973, 32.871502], [2.683238, 5.361292, 40.444582], [5.360278, 2.682649, 25.264588], [5.358548, 2.680473, 32.871502], [5.364213, 2.679637, 40.446996], [2.68157, 0.000608, 21.565904], [2.676385, -0.000105, 29.073833], [2.677048, 0.001027, 36.659027], [2.68171, -0.0073, 44.227056], [0.00487, 2.681399, 29.069037], [0.004452, 2.682527, 36.659027], [-0.004053, 2.674268, 44.243813]]}}, "run_times": ["r²SCAN relaxation of a strained layer in the DFT code, 4 runs (20 atoms): 16 to 56 s each on 16 vCPUs (AMD EPYC, Intel Xeon).", "r²SCAN bands and permittivity of a strained layer in the DFT code, 2 runs (20 atoms): 68 to 103 s each on 16 vCPUs (AMD EPYC, Intel Xeon).", "r²SCAN, HSE06, dielectric-dependent hybrid and spin–orbit levels of a strained layer in the DFT code, 2 runs (20 atoms): 105 to 119 s each on 16 vCPUs (AMD EPYC, Intel Xeon).", "r²SCAN relaxation of the superlattice (120 atoms): 588 s on 16 vCPUs (Intel Xeon)."]}